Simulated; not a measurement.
{"step": "W(CH3)Cl4* → WCl4* + CH3*", "face": "W(110)", "about": "Part of a network of reactions for the thermal atomic layer deposition of W on itself. The slab was cut from the crystal at rev-vdW-DF2's lattice (a = 3.172 Å), and is 6.7 Å thick, with its lowest 50% of atoms held. In rev-vdW-DF2's tests of this slab with Cl, CO and an adatom, a finer k-mesh than the energies' moved an energy of adsorption by up to 0.04 eV (2.1%), a wider cell (where the site was the same) by 0.010 eV (0.5%), and more held layers by 0.02 eV (0.8%), where the percentages are of those energies' mean size.", "method": "Plane-wave PAW DFT in our DFT code. rev-vdW-DF2 made the structures and vibrations, from starts that learned potentials proposed, and r²SCAN+rVV10, optB88-vdW and RPBE are single points on those structures. optB88-vdW is close kin to rev-vdW-DF2, so their agreement shows little, and RPBE has no dispersion, so it binds large fragments too weakly. A star marks what is adsorbed. Each fragment is alone in its cell on a clean face, where a film that grows is crowded and rough. Energies are electronic, with no zero-point energy unless they say so. The slab is W64, with its lowest 32 atoms held, in a cell of 1.14 nm² by 25 Å, with a dipole correction. Its k-mesh is 3×3 for structures and 3×3 for energies, which are extrapolated from a Gaussian smearing of 0.2 eV. Each energy had a search for lower electronic states. rev-vdW-DF2's also tested for a magnet, and the other methods have spin only where it found one. Wavenumbers are with the slab held still, so by the reduced mass the stretch of a bond to one of its atoms is too low, by up to about half where that atom is much the lighter. Reactants and products are each at their lowest found, and apart, from runs that aren't among those timed here. Atoms count as bonded within 1.22 times the sum of their covalent radii plus 0.1 Å, and hollows of different stacking aren't told apart.", "search": "The learned potential PET-MAD began 18 scans and 40 guesses with the bonds half made, and refined the lowest, which it also tried at 24 other places. Another learned potential climbed from 32 copies of the lowest tops. DFT tried 2 of the lowest paths, and a lower one may exist. Moves between sites and conformers are taken to be faster than the step. One calculator jumped between all these structures, which is the likely cause of any warning on its trajectory's energy.", "known_errors": ["Against 15 barriers of small molecules on Ru, Rh, Ir and NiAl, derived from measurements (three are those of functionals that match molecular beams, one of them RPBE), the mean absolute error was 0.41 eV (46% of the mean size) in rev-vdW-DF2, 0.50 (55%) in r²SCAN+rVV10, 0.35 (39%) in optB88-vdW and 0.16 (18%) in RPBE. On average rev-vdW-DF2 put the 7 from the gas 0.56 eV (77%) too low, the 5 splittings on the surface 0.29 eV (31%) too low and the 3 recombinations 0.28 eV (22%) too high. In rev-vdW-DF2, 29 differences between them of over 0.2 eV (0.87 on average) were 58% off, and 86% had the right sign. So rev-vdW-DF2 missed our pass mark (0.2 eV and 25%, with differences under 50% off and 85% right in sign). RPBE met it. Trends between faces are barely tested. No measured case had a halogen, a precursor or a large ligand, or was on Mo or a silicide.", "In all 26 whole reactions that were checked against tabulated enthalpies (of metal halides, carbonyls and RuO₄), all four methods put the way from the gaseous precursor to the film too far uphill, by a mean 1.6 to 1.9 eV a molecule (47% to 57% of the mean size). Their spread doesn't show this error, and how it's shared among the steps is unknown.", "A random 162 steps were searched again on PET-MAD alone, about three times as hard and from another seed. In rev-vdW-DF2 its top was over 0.1 eV lower (about 14% of a typical barrier) in 24, and that much higher in 11. Only 10 of the lower ones were converged saddles that lead to the products, and those were at most 0.5 eV lower.", "As a test of the program alone, VASP made r²SCAN+rVV10 single points on the same structures for 1099 steps of smaller fragments without spin. Its barriers differed from our DFT code's by a mean 0.004 eV (0.6% of their mean size), and by at most 0.03."], "outcome": "The top is a saddle that was converged on DFT's forces, with a negative curvature along its mode. DFT relaxations from its two sides gave the structures before and after it. Those could stop at 0.05 eV/Å, so either may be a shelf and no true minimum.", "top_above_the_reactants_eV": {"rev-vdW-DF2": 0.46, "r²SCAN+rVV10": 0.37, "optB88-vdW": 0.52, "RPBE": 0.53, "range": "0.16 eV, 34% of their mean size (0.15 eV without RPBE)"}, "reaction_energy_eV": {"rev-vdW-DF2": -0.6, "r²SCAN+rVV10": -0.75, "optB88-vdW": -0.5, "RPBE": -0.45, "range": "0.30 eV, 52% of their mean size (0.25 eV without RPBE)", "signs": "agree"}, "rates": {"about": "By transition-state theory, at kT/h over the highest in free energy of the top and the two sides, with no tunnelling, diffusion or count of equivalent paths. Where two fragments meet, a constant is per site, and is to be multiplied by both coverages. The adsorbate's atoms vibrate harmonically on a rigid slab, with imaginary modes and those under 50 cm⁻¹ raised to that, which understates the entropy of what is loosely bound.", "°C": [200, 300, 400], "forward": {"rev-vdW-DF2_zero_point_change_to_the_top_eV": -0.09, "rev-vdW-DF2_prefactor_over_the_top_at_300_°C_per_s": "5.1e+12", "log10_rate_constant_per_s": {"rev-vdW-DF2": [8.8, 9.5, 10.0], "r²SCAN+rVV10": [9.7, 10.2, 10.6], "optB88-vdW": [8.1, 9.0, 9.5], "RPBE": [8.0, 8.9, 9.5], "range": [1.7, 1.3, 1.1], "range_without_RPBE": [1.6, 1.2, 1.1]}}, "backward": {"rev-vdW-DF2_zero_point_change_to_the_top_eV": -0.02, "rev-vdW-DF2_prefactor_over_the_top_at_300_°C_per_s": "8.0e+12", "log10_rate_constant_per_s": {"rev-vdW-DF2": [1.8, 3.8, 5.1], "r²SCAN+rVV10": [1.1, 3.2, 4.7], "optB88-vdW": [2.2, 4.1, 5.4], "RPBE": [2.7, 4.5, 5.8], "range": [1.6, 1.3, 1.1], "range_without_RPBE": [1.1, 0.9, 0.7]}}}, "in_rev-vdW-DF2": {"apart": {"W(CH3)Cl4*": "W to 4 W; Cl to 1 W (×3); Cl to 2 W", "WCl4*": "W to 4 W; Cl to 1 W (×3); Cl to 2 W", "CH3*": "C to 3 W"}, "along_the_path": {"before": {"eV_against_the_top_on_the_structures_mesh": -0.01, "parting_W1–C2_Å": 2.45, "bonded": "W to 4 W; C to 1 W; Cl to 1 W; Cl to 2 W (×2)"}, "top": {"eV_against_the_top_on_the_structures_mesh": 0.0, "parting_W1–C2_Å": 2.62, "bonded": "W to 4 W; C to 2 W; Cl to 1 W; Cl to 2 W (×2)"}, "after": {"eV_against_the_top_on_the_structures_mesh": -0.23, "parting_W1–C2_Å": 3.48, "bonded": "W to 4 W; C to 3 W; H to 1 W (×2); Cl to 1 W; Cl to 2 W (×2)"}}, "at_the_top": {"bonds_to_the_slab_Å": {"W1–W(s)": [2.66, 2.71, 2.75, 3.37], "C2–W(s)": [2.24, 2.67], "Cl7–W(s)": [2.47], "Cl8–W(s)": [2.56, 2.67], "Cl9–W(s)": [2.58, 2.65]}, "own_bonds_Å": {"W1–C2": 2.62, "C2–H3": 1.12, "W1–H4": 2.15, "C2–H4": 1.14, "C2–H5": 1.14, "W1–Cl6": 2.41, "W1–Cl7": 2.5, "W1–Cl8": 2.53, "W1–Cl9": 2.53}, "bader_charge_e": -1.62, "bader_charges_e": {"W1": 1.07, "C2": -0.49, "H3": 0.0, "H4": 0.04, "H5": -0.03, "Cl6": -0.57, "Cl7": -0.54, "Cl8": -0.55, "Cl9": -0.56}, "work_function_eV": {"clean": 5.02, "with_it": 5.37}, "d_band_centre_of_the_bonded_atoms_when_clean_eV": 0.0, "largest_move_of_a_slab_atom_Å": 0.21, "wavenumbers_cm-1": "40i 50 61 82 92 107 115 137 154 175 181 183 204 230 235 261 313 422 424 625 667 1214 1315 1366 2496 2543 2722", "structure_Å": "W1 0.00 0.00 2.09; C2 -2.09 1.58 1.96; H3 -3.10 1.20 2.27; H4 -1.50 1.32 2.89; H5 -2.12 2.70 2.14; Cl6 -0.20 0.16 4.48; Cl7 1.95 -1.47 2.63; Cl8 -1.71 -1.85 2.23; Cl9 1.19 2.23 2.21; W(s) -0.46 -1.74 0.01; W(s) -1.34 0.88 -0.03; W(s) 2.25 -1.64 0.19; W(s) 1.44 0.94 0.00; W(s) -2.27 3.45 0.06; W(s) -3.21 -1.69 0.03; W(s) 0.48 3.53 0.02"}}, "run_times": ["a search for a fragment's poses with the learned potential PET-MAD (73 atoms): 675 s on 16 vCPUs (Intel Xeon).", "a search for a step's saddles with the learned potential PET-MAD (73 atoms): 2,294 s on 16 vCPUs (Intel Xeon).", "rev-vdW-DF2 search for a saddle and its ends in our DFT code, with the learned potential PET-MAD choosing the steps, 2 runs (73 atoms): 1,182 to 1,251 s each on 16 vCPUs (AMD EPYC).", "rev-vdW-DF2 relaxation of a slab in our DFT code (64 atoms): 78 s on 16 vCPUs (Intel Xeon).", "rev-vdW-DF2 single point on a slab in our DFT code, with a search for lower electronic states, 3 runs (64 to 73 atoms): 122 to 741 s each on 16 vCPUs (AMD EPYC, Intel Xeon).", "r²SCAN+rVV10 single point on a slab in our DFT code, with a search for lower electronic states, 2 runs (64 to 73 atoms): 151 to 250 s each on 16 vCPUs (AMD EPYC).", "optB88-vdW single point on a slab in our DFT code, with a search for lower electronic states, 2 runs (64 to 73 atoms): 45 to 345 s each on 16 vCPUs (AMD EPYC, Intel Xeon).", "RPBE single point on a slab in our DFT code, with a search for lower electronic states, 2 runs (64 to 73 atoms): 29 to 131 s each on 16 vCPUs (AMD EPYC, Intel Xeon).", "searches for saddles and their ends with a learned potential, and not DFT (73 atoms): 27 s on one shared H100.", "rev-vdW-DF2 force constants of an adsorbate by finite differences in our DFT code, 2 runs (73 atoms): 527 to 1,320 s each on 16 vCPUs (AMD EPYC, Intel Xeon)."]}